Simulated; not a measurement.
{"formula": "Cs2NaBiF6", "space_group": "Fm-3m", "property": "Seebeck coefficient against doping and temperature", "of": {"carriers": "electrons"}, "method": {"name": "Boltzmann equation at a constant relaxation time, on r²SCAN's bands with spin–orbit coupling", "program": "The DFT code and BoltzTraP2 26.3.1", "known_error": "In our only tests with gaps over 1 eV in r²SCAN, on three oxides and TiCoSb, whose gaps reach 2.2 eV, it fell short of all 14 measured coefficients, typically by a third."}, "notes": ["BoltzTraP2 interpolated the bands from 60 k-points that symmetry leaves distinct, and misses further points near the edges by about 1 meV.", "Each mass is that of one parabolic band with as many electrons and the same conductivity or Seebeck coefficient.", "While one sign of carrier conducts, the coefficient depends on how the relaxation time changes with energy, and not on its length. The second set of values has scattering in proportion to the density of states, which in doped crystals missed measurements by more, nearly always falling short, and sometimes had the wrong sign.", "The highest power factor is sought among the dopings of 10¹⁷ to 10²¹ per cm³ that give the coefficient the carriers' own sign, and leave the Fermi level within 0.5 eV of the gap.", "Doping only moves the Fermi level in the static crystal's bands, which is crude at 10²¹ per cm³. Phonon drag and polarons are left out, and whether the crystal can be so doped or so heated isn't calculated.", "The remaining notes are on the crystal's structure and ground state.", "Without spin–orbit coupling, the gap in r²SCAN of a compound of Pb, Bi or Po can be far wider than the real one, as it is in PbTe and Bi₂Te₃.", "With spin–orbit coupling a gap in r²SCAN is usually too narrow, so it needn't be nearer the real one than the gap without."], "values": {"net_doping_per_cm3": [1e+18, 1e+19, 1e+20, 1e+21], "seebeck_coefficient_microvolt_per_K": {"300 K": [-584, -387, -198, -63], "600 K": [-677, -479, -284, -110], "900 K": [-722, -523, -326, -136]}, "seebeck_coefficient_with_scattering_by_density_of_states_microvolt_per_K": {"300 K": [-525, -328, -145, -18], "600 K": [-614, -416, -221, -49], "900 K": [-663, -465, -268, -79]}, "conductivity_over_relaxation_time_1e18_per_ohm_m_s": {"300 K": [0.013, 0.13, 1.2, 9.6], "600 K": [0.01, 0.1, 1.0, 8.1], "900 K": [0.008, 0.08, 0.78, 6.4]}, "fermi_level_above_the_conduction_band_bottom_eV": {"300 K": [-0.11, -0.05, 0.02, 0.15], "600 K": [-0.28, -0.17, -0.04, 0.12], "900 K": [-0.49, -0.31, -0.12, 0.08]}, "conductivity_mass_in_electron_masses": {"300 K": [2.2, 2.2, 2.3, 2.9], "600 K": [2.7, 2.7, 2.8, 3.5], "900 K": [3.5, 3.5, 3.6, 4.4]}, "seebeck_mass_in_electron_masses": {"300 K": [2.0, 2.0, 2.0, 2.2], "600 K": [2.1, 2.1, 2.1, 2.0], "900 K": [2.0, 2.0, 1.9, 1.8]}, "highest_power_factor_over_relaxation_time_1e10_W_per_m_K2_s": {"300 K": 5.3, "600 K": 11, "900 K": 13}, "doping_at_that_power_factor_per_cm3": {"300 K": 2e+20, "600 K": 4e+20, "900 K": 5e+20}, "seebeck_coefficient_at_that_power_factor_microvolt_per_K": {"300 K": -139, "600 K": -166, "900 K": -185}, "gap_of_these_bands_eV": 4.33}, "structure": {"cell": {"a": 9.154}, "sites": [["Cs", "8c", 0.25, 0.25, 0.25], ["Na", "4a", 0, 0, 0], ["Bi", "4b", 0.5, 0.5, 0.5], ["F", "24e", 0.2524, 0, 0]], "relaxed_in": "r²SCAN", "starting_structure": "a measured one from the Crystallography Open Database"}, "ground_state": {"method": "r²SCAN", "program": "dft", "energy_above_hull_meV_per_atom": 0, "magnetic_order": "none"}, "notes_on_the_results": {"notes": ["The bands have a gap of 4.33 eV, against a gap of 5.56 eV without spin–orbit coupling.", "Within 0.3 eV of their bottom, the conduction bands have minima at Γ (one valley)."]}, "run_times": {"this_property": ["r²SCAN+SOC single point with band energies, 2 runs (10 atoms, 4×4×4 k-mesh): 7 s (bands at 16 k-points) and 12 s (bands at 84 k-points) on 16 vCPUs (AMD EPYC).", "BoltzTraP2, band interpolation and Boltzmann transport (10 atoms, 2 bands, 60 irreducible k-points): 3 s on 4 vCPUs (Intel Xeon).", "BoltzTraP2, band interpolation and search for valleys (10 atoms, 2 bands, 60 irreducible k-points): 2 s on 4 vCPUs (Intel Xeon).", "Together these used 5.4 vCPU-minutes."]}}